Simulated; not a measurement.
{"formula": "La2SiO5", "space_group": "C2/c", "property": "Seebeck coefficient against doping and temperature", "of": {"carriers": "electrons"}, "method": {"name": "Boltzmann equation at a constant relaxation time, on r²SCAN's bands with spin–orbit coupling", "program": "The DFT code and BoltzTraP2 26.3.1", "known_error": "In our only tests with gaps over 1 eV in r²SCAN, on three oxides and TiCoSb, whose gaps reach 2.2 eV, it fell short of all 14 measured coefficients, typically by a third. Our checks add no k-points between the lines that a note describes, so a value can occasionally be off by several times what they show, above all where many bands cross near an edge, as in a supercell."}, "notes": ["Each mass is that of one parabolic band with as many electrons and the same conductivity or Seebeck coefficient. The Seebeck mass is null where no such band was found.", "The values without an axis are for grains of all orientations side by side. In so low a symmetry the axes are the conductivity's principal ones, which are found anew at each doping and temperature.", "While one sign of carrier conducts, the coefficient depends on how the relaxation time changes with energy, and not on its length. The second set of values has scattering in proportion to the density of states, which in doped crystals missed measurements by more, nearly always falling short, and sometimes had the wrong sign.", "The highest power factor is sought among the dopings of 10¹⁷ to 10²¹ per cm³ that give the coefficient the carriers' own sign, and leave the Fermi level within 0.5 eV of the gap.", "Doping only moves the Fermi level in the static crystal's bands, which is crude at 10²¹ per cm³. Phonon drag and polarons are left out, and whether the crystal can be so doped or so heated isn't calculated.", "The remaining notes are on the crystal's structure and ground state.", "The gap in r²SCAN is typically 20 to 30% too narrow, by our tests."], "caution": "The crystal's structure or ground state is in some doubt; see the notes after the results.", "structure": {"cell": {"a": 11.433, "b": 11.853, "c": 11.655, "beta": 98.8}, "sites": [["La", "8f", 0.0253, 0.1383, 0.4294], ["La", "8f", 0.1411, 0.3571, 0.9302], ["La", "8f", 0.1915, 0.3327, 0.2575], ["Si", "4e", 0, 0.8725, 0.25], ["Si", "8f", 0.1683, 0.4023, 0.5595], ["O", "4e", 0, 0.248, 0.25], ["O", "8f", 0.0217, 0.0514, 0.637], ["O", "8f", 0.0595, 0.3123, 0.5389], ["O", "8f", 0.1155, 0.2077, 0.7898], ["O", "8f", 0.1293, 0.4818, 0.1197], ["O", "8f", 0.1659, 0.22, 0.0767], ["O", "8f", 0.2047, 0.4439, 0.4344], ["O", "8f", 0.2159, 0.1567, 0.3661]], "relaxed_in": "r²SCAN", "starting_structure": "a calculated one from the Materials Project"}, "values": {"net_doping_per_cm3": [1e+18, 1e+19, 1e+20, 1e+21], "seebeck_coefficient_microvolt_per_K": {"300 K": [-468, -274, -107, -1], "600 K": [-558, -361, -174, -15], "900 K": [-606, -408, -214, -35]}, "seebeck_coefficient_with_scattering_by_density_of_states_microvolt_per_K": {"300 K": [-416, -223, -64, 45], "600 K": [-500, -303, -117, 41], "900 K": [-550, -352, -159, 21]}, "seebeck_coefficient_by_axis_microvolt_per_K": {"best conducting": {"300 K": [-470, -276, -110, null], "600 K": [-564, -367, -181, null], "900 K": [-615, -417, -224, -50]}, "second": {"300 K": [-467, -272, -104, 8], "600 K": [-553, -356, -168, 0], "900 K": [-598, -400, -206, -17]}, "third": {"300 K": [-467, -272, -105, 6], "600 K": [-554, -357, -169, -3], "900 K": [-600, -402, -208, -24]}}, "conductivity_over_relaxation_time_1e18_per_ohm_m_s": {"300 K": [0.032, 0.32, 2.9, 13], "600 K": [0.027, 0.27, 2.5, 11], "900 K": [0.021, 0.2, 1.9, 9.3]}, "conductivity_over_relaxation_time_by_axis_1e18_per_ohm_m_s": {"best conducting": {"300 K": [0.04, 0.39, 3.7, 20], "600 K": [0.034, 0.34, 3.2, 17], "900 K": [0.027, 0.27, 2.5, 14]}, "second": {"300 K": [0.029, 0.29, 2.6, 10], "600 K": [0.024, 0.24, 2.1, 8.6], "900 K": [0.018, 0.18, 1.6, 7.0]}, "third": {"300 K": [0.027, 0.27, 2.5, 10], "600 K": [0.023, 0.23, 2.0, 8.4], "900 K": [0.017, 0.17, 1.5, 6.9]}}, "fermi_level_above_the_conduction_band_bottom_eV": {"300 K": [-0.08, -0.01, 0.08, 0.3], "600 K": [-0.21, -0.09, 0.05, 0.28], "900 K": [-0.38, -0.2, -0.01, 0.25]}, "conductivity_mass_in_electron_masses": {"300 K": [0.88, 0.89, 0.97, 2.1], "600 K": [1.0, 1.1, 1.1, 2.5], "900 K": [1.4, 1.4, 1.5, 3.0]}, "seebeck_mass_in_electron_masses": {"300 K": [0.82, 0.82, 0.84, null], "600 K": [0.83, 0.83, 0.82, null], "900 K": [0.8, 0.8, 0.78, 0.39]}, "highest_power_factor_over_relaxation_time_1e10_W_per_m_K2_s": {"300 K": 3.5, "600 K": 7.4, "900 K": 8.9}, "doping_at_that_power_factor_per_cm3": {"300 K": 6e+19, "600 K": 1e+20, "900 K": 1e+20}, "seebeck_coefficient_at_that_power_factor_microvolt_per_K": {"300 K": -138, "600 K": -165, "900 K": -183}, "gap_of_these_bands_eV": 4.5}, "ground_state": {"method": "r²SCAN", "program": "dft", "energy_above_hull_meV_per_atom": 76, "magnetic_order": "none"}, "notes_on_the_results": {"notes": ["The bands have a gap of 4.50 eV, against a gap of 4.50 eV without spin–orbit coupling. r²SCAN puts empty f bands too low and filled ones too high, so these results would be unreliable if the narrow f bands of La lay near a band edge, which this calculation doesn't tell.", "Within 0.3 eV of their bottom, the conduction bands have minima at Γ (one valley).", "The sums count the calculated bands' states within 1.2 eV of the band edges, with BoltzTraP2's limit on the Fermi function's argument (fd._FD_XMAX) set to 60. For the second set, our script finds the mean squared velocity at each energy in bins of 0.005 meV, on up to eight randomly shifted k-meshes.", "BoltzTraP2 interpolated the bands from 272 k-points that symmetry leaves distinct, and misses further points near the edges by about 1 meV. The crystal's lattice planes lie up to 11.5 Å apart, so each k-point near a band edge was put on a line of 12 across the zone, at right angles to those planes. As a check, the sums were repeated with lines of half as many, and with a Fourier series that is smoother from one line to the next, each time with other random shifts. That changes the given tables of Seebeck coefficients and conductivities by 5% or less, with a coefficient's size taken as at least 86 μV/K and at most 500. Any that it changes by over 5%, or doesn't give, is null, as is an axis's coefficient wherever its conductivity is. So is any mass or power factor that rests on one, or itself changes by over 10%, or whose best doping isn't settled.", "The remaining notes are on the crystal's structure and ground state.", "The crystal lies 76 meV per atom above another structure of this formula, one from the Materials Project in space group P2_1/c."]}, "run_times": {"this_property": ["r²SCAN+SOC single point with band energies, 3 runs (48 atoms, 16 k-points): from 3.8 min (bands at 23 k-points) to 4.3 min (bands at 51 k-points) on 16 vCPUs (Intel Xeon), summing to 12 min.", "r²SCAN+SOC single point with band energies, 2 runs (48 atoms, 16 k-points, bands at 91 k-points): 4.7 to 10 min each on 16 vCPUs (Intel Xeon).", "BoltzTraP2, band interpolation and Boltzmann transport, 3 runs (48 atoms, 59 bands): from 32 s (140 irreducible k-points) to 44 s (272 irreducible k-points) on 4 vCPUs (AMD EPYC), summing to 1.8 min.", "BoltzTraP2, band interpolation and search for valleys (48 atoms, 59 bands, 96 irreducible k-points): 2 s on 4 vCPUs (AMD EPYC).", "Together these used 7.3 vCPU-hours."]}}